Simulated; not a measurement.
{"title": "The resistivity that dilute Ge adds to Cu", "method": "Plane-wave PAW DFT in our DFT code, at 570 eV with a Fermi–Dirac smearing of 0.1 eV. In a small cell of 64 sites, r²SCAN relaxed each defect from one or more shaken starts with no symmetry, and the lowest end was searched for lower electronic and magnetic states in each functional but LAK, which is run without spin, and only where r²SCAN finds no moment. A moment that gains under 0.01 eV is dropped. That form, and up to two within 0.2 eV of it, were then relaxed with their symmetry held in a large cell of 216 sites at the crystal's own lattice, which chose between them. The resistivity is that of a lone defect in the infinite metal, to all orders in the large cell's self-consistent potential (on 4×4×4 k-points), and is averaged over its equivalent sites and orientations. One at.% is one defect for each 100 of the crystal's atoms. PBEsol, RPBE and LAK take the same structure, scaled to their own volume of the crystal. It's the cold, dilute limit, with no phonons, clusters or Kondo effect, and with no spin–orbit coupling unless that is named.", "our tests": "In our r²SCAN tests on about ten symmetric defects in six good metals, a denser mesh or a smearing of 0.04 eV changed the resistivity by at most 2%, and a cell of half the size by at most 4% (or 5% for one very weak scatterer). On 28 impurities' places, about twice as many fresh starts of the same kinds found nothing lower by more than about 0.01 eV, but other kinds of start often did. The functionals' spread is no bound on the error. Where H, B, C, N, O, F, P, S, Cl or Ar stands for a host atom, it was also searched from farther off that site. That found a lower form or pair at about one site in five, as their records say. Other guests had that search only in a few roomy hosts. About 600 of the searched sites also had a wider search in VASP, which led to a still lower form or pair at about 4% of them, so some of the rest probably have one too.", "lab check": "This method passed its lab check on elemental metals. The main method differed from the measured residual resistivities of 67 solutes and vacancies, in 12 elemental metals, by 30% on average, where our limit for passing is 35%. The 6 vacancies were off by a factor of 1.6 on average (5 too high), and the 12 solutes in cobalt by a factor of 1.6 on average (11 too low). The worst was a magnetic solute, too low by a factor of 4.9 in r²SCAN, but within a quarter in three other functionals. The main method differed from 6 less certain values, among them Ru's only two, by a factor of 2.3 on average. We found no measurement for Rh, Ir or a compound.", "host": {"formula": "Cu", "structure": "fcc", "space group": "Fm-3m (225)", "a, b and c in r²SCAN, Å": [3.576, 3.576, 3.576]}, "defects": [{"defect": "Ge on the Cu site", "the added resistivity in the dilute limit, in µΩ·cm per at.%, as a mean over directions": {"r²SCAN": 3.29, "PBEsol": 3.13, "RPBE": 3.42, "LAK": 3.66}, "the methods' range, as % of their mean": 16, "that resistivity from the small cell, in r²SCAN": {"relaxed": 3.32, "with the host's atoms left on their sites": 3.33}, "the relaxed defect, in r²SCAN": {"nearest atoms' distances from it, Å (and those of their sites in the perfect crystal)": ["12 Cu at 2.55 (2.53)"], "largest move of a host atom, Å": 0.03, "swelling of the crystal at a fixed number of sites, Å³, from the stress": 3.6, "Bader charge, e": -0.04}, "search": {"starts": 1}}], "series": ["The resistivity of Ge in place of an atom in conductors for wiring", "The resistivity of foreign atoms on the Cu site of Cu"], "structures, in r²SCAN": {"crystal": {"primitive vectors, Å": [[0.0, 1.7879, 1.7879], [1.7879, 0.0, 1.7879], [1.7879, 1.7879, 0.0]], "atoms, Å": ["Cu 0 0 0"], "supercell, in primitive vectors": [[6, 0, 0], [0, 6, 0], [0, 0, 6]]}, "Ge on the Cu site": {"place in the crystal, Å": [0.0, 0.0, 0.0], "nearest atoms, from there": ["Ge 0 0 0", "Cu 1.806 1.806 0", "Cu -1.806 -1.806 0", "Cu 1.806 0 1.806", "Cu 0 -1.806 1.806", "Cu -1.806 0 -1.806", "Cu 0 1.806 -1.806", "Cu 0 1.806 1.806", "Cu -1.806 0 1.806", "Cu -1.806 1.806 0", "Cu 0 -1.806 -1.806", "Cu 1.806 0 -1.806", "Cu 1.806 -1.806 0", "Cu 0 0 3.597", "Cu 0 3.597 0", "Cu -3.597 0 0", "Cu 3.597 0 0", "Cu 0 -3.597 0", "Cu 0 0 -3.597"]}}, "run_times": ["r²SCAN relaxation of the perfect crystal in our DFT code (1 atoms): 4 s on 8 vCPUs (AMD EPYC).", "r²SCAN relaxations from several starts, without symmetry, in our DFT code (64 atoms): 584 s on 16 vCPUs (AMD EPYC).", "r²SCAN search for lower electronic states in our DFT code (64 atoms): 344 s on 16 vCPUs (AMD EPYC).", "PBEsol stresses of the perfect crystal, for its volume, in our DFT code (1 atoms): 5 s on 8 vCPUs (AMD EPYC).", "PBEsol search for lower electronic states in our DFT code (64 atoms): 105 s on 16 vCPUs (AMD EPYC).", "RPBE stresses of the perfect crystal, for its volume, in our DFT code (1 atoms): 6 s on 8 vCPUs (AMD EPYC).", "RPBE search for lower electronic states in our DFT code (64 atoms): 141 s on 16 vCPUs (AMD EPYC).", "r²SCAN relaxation in our DFT code (216 atoms): 81 s on 16 vCPUs (AMD EPYC).", "r²SCAN residual resistivity in our DFT code, 3 runs (64 to 216 atoms): 29 to 262 s each on 16 vCPUs (AMD EPYC).", "PBEsol residual resistivity in our DFT code (216 atoms): 281 s on 16 vCPUs (AMD EPYC).", "RPBE residual resistivity in our DFT code (216 atoms): 278 s on 16 vCPUs (AMD EPYC).", "LAK stresses of the perfect crystal, for its volume, in our DFT code (1 atoms): 6 s on 8 vCPUs (AMD EPYC).", "LAK residual resistivity in our DFT code (216 atoms): 312 s on 16 vCPUs (AMD EPYC).", "r²SCAN single point on the perfect supercell in our DFT code, 2 runs (64 to 216 atoms): 12 to 35 s each on 16 vCPUs (AMD EPYC).", "PBEsol single point on the perfect supercell in our DFT code (216 atoms): 30 s on 16 vCPUs (AMD EPYC).", "RPBE single point on the perfect supercell in our DFT code (216 atoms): 32 s on 16 vCPUs (AMD EPYC).", "r²SCAN stresses of the perfect crystal, for its volume, in our DFT code (1 atoms): 7 s on 8 vCPUs (AMD EPYC)."]}